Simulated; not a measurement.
{"formula": "Sr2Hf7O16", "space_group": "R-3", "property": "Seebeck coefficient against doping and temperature", "of": {"carriers": "holes"}, "method": {"name": "Boltzmann equation at a constant relaxation time, on r²SCAN's bands with spin–orbit coupling", "program": "The DFT code and BoltzTraP2 26.3.1", "known_error": "In our only tests with gaps over 1 eV in r²SCAN, on three oxides and TiCoSb, whose gaps reach 2.2 eV, it fell short of all 14 measured coefficients, typically by a third. Our checks add no k-points between the lines that a note describes, so a value can occasionally be off by several times what they show, above all where many bands cross near an edge, as in a supercell."}, "notes": ["Each mass is that of one parabolic band with as many holes and the same conductivity or Seebeck coefficient.", "The values without an axis are for grains of all orientations side by side.", "While one sign of carrier conducts, the coefficient depends on how the relaxation time changes with energy, and not on its length. The second set of values has scattering in proportion to the density of states, which in doped crystals missed measurements by more, nearly always falling short, and sometimes had the wrong sign.", "Doping only moves the Fermi level in the static crystal's bands, which is crude at 10²¹ per cm³. Phonon drag and polarons are left out, and whether the crystal can be so doped or so heated isn't calculated.", "The remaining notes are on the crystal's structure and ground state.", "The gap in r²SCAN is typically 20 to 30% too narrow, by our tests."], "caution": "Some of these results are doubtful; see the notes after them.", "values": {"net_doping_per_cm3": [1e+18, 1e+19, 1e+20, 1e+21], "seebeck_coefficient_microvolt_per_K": {"300 K": [666, 468, 271, 86], "600 K": [741, 543, 346, 158], "900 K": [791, 593, 395, 204]}, "seebeck_coefficient_with_scattering_by_density_of_states_microvolt_per_K": {"300 K": [641, 443, 249, 56], "600 K": [699, 501, 302, 103], "900 K": [739, 540, 342, 145]}, "seebeck_coefficient_by_axis_microvolt_per_K": {"a": {"300 K": [668, 470, 272, 81], "600 K": [733, 534, 336, 144], "900 K": [778, 580, 382, 188]}, "c": {"300 K": [627, 429, 242, 214], "600 K": [854, 656, 462, 282], "900 K": [890, 692, 493, 292]}}, "conductivity_over_relaxation_time_1e18_per_ohm_m_s": {"300 K": [0.007, 0.07, 0.7, 6.5], "600 K": [0.0059, 0.059, 0.59, 5.3], "900 K": [0.0046, 0.046, 0.46, 4.2]}, "conductivity_over_relaxation_time_by_axis_1e18_per_ohm_m_s": {"a": {"300 K": [0.01, 0.1, 1.0, 9.4], "600 K": [0.0083, 0.083, 0.82, 7.1], "900 K": [0.0061, 0.061, 0.61, 5.4]}, "c": {"300 K": [0.001, 0.01, 0.093, 0.73], "600 K": [0.0013, 0.013, 0.13, 1.6], "900 K": [0.0017, 0.017, 0.17, 1.8]}}, "fermi_level_below_the_valence_band_top_eV": {"300 K": [-0.14, -0.08, -0.02, 0.08], "600 K": [-0.33, -0.21, -0.09, 0.05], "900 K": [-0.55, -0.37, -0.19, 0.0]}, "conductivity_mass_in_electron_masses": {"300 K": [4.0, 4.0, 4.0, 4.3], "600 K": [4.7, 4.7, 4.8, 5.3], "900 K": [6.1, 6.1, 6.1, 6.7]}, "seebeck_mass_in_electron_masses": {"300 K": [3.8, 3.8, 3.7, 3.0], "600 K": [3.4, 3.4, 3.4, 3.3], "900 K": [3.4, 3.3, 3.3, 3.3]}, "highest_power_factor_over_relaxation_time_1e10_W_per_m_K2_s": {"300 K": 6.7, "600 K": 13, "900 K": 17}, "doping_at_that_power_factor_per_cm3": {"300 K": 3e+20, "600 K": 9e+20, "900 K": 1e+21}, "seebeck_coefficient_at_that_power_factor_microvolt_per_K": {"300 K": 168, "600 K": 166, "900 K": 204}, "gap_of_these_bands_eV": 5.01}, "structure": {"cell": {"a": 6.376, "c": 26.664}, "sites": [["Sr", "6c", 0, 0, 0.3337], ["Hf", "3a", 0, 0, 0], ["Hf", "18f", 0.0022, 0.3703, 0.8848], ["O", "6c", 0, 0, 0.2362], ["O", "6c", 0, 0, 0.4296], ["O", "18f", 0.0053, 0.2785, 0.9574], ["O", "18f", 0.0129, 0.2864, 0.1367]], "relaxed_in": "r²SCAN", "starting_structure": "a calculated one from the Materials Project"}, "ground_state": {"method": "r²SCAN", "program": "dft", "energy_above_hull_meV_per_atom": 4, "magnetic_order": "none"}, "notes_on_the_results": {"notes": ["The bands have a gap of 5.01 eV, against a gap of 5.02 eV without spin–orbit coupling.", "Within 0.3 eV of their top, the valence bands have maxima at the zone-boundary point k = (0, 0, 1.5) (one valley), at Γ (one valley, 0.12 eV lower) and at Γ (one valley, 0.19 eV lower). Here k is in the reciprocal axes of the conventional cell. Valleys with a barrier of under 15 meV between them count as one. Where two bands cross, the interpolation can make the crossing look like a valley.", "The sums count the calculated bands' states within 1.2 eV of the band edges, with BoltzTraP2's limit on the Fermi function's argument (fd._FD_XMAX) set to 60. For the second set, our script finds the mean squared velocity at each energy in bins of 0.005 meV, on up to eight randomly shifted k-meshes.", "BoltzTraP2 interpolated the bands from 233 k-points that symmetry leaves distinct, and misses further points near the edges by about 1 meV. The crystal's lattice planes lie up to 8.9 Å apart, so each k-point near a band edge was put on a line of 16 across the zone, at right angles to those planes. As a check, the sums were repeated with lines of half as many, and with a Fourier series that is smoother from one line to the next, each time with other random shifts. That changes the given tables of Seebeck coefficients and conductivities by 5% or less, with a coefficient's size taken as at least 86 μV/K and at most 500.", "The highest power factor is sought among the dopings of 10¹⁷ to 10²¹ per cm³ that give the coefficient the carriers' own sign, and leave the Fermi level within 0.5 eV of the gap. At 900 K it is still rising at one of those limits."]}, "run_times": {"this_property": ["r²SCAN+SOC single point with band energies, 2 runs (25 atoms, 32 k-points): 48 s (bands at 35 k-points) and 85 s (bands at 79 k-points) on 16 vCPUs (AMD EPYC).", "r²SCAN+SOC single point with band energies, 2 runs (25 atoms, 32 k-points): 3.1 min (bands at 82 k-points) and 4.0 min (bands at 83 k-points) on 16 vCPUs (Intel Xeon).", "BoltzTraP2, band interpolation and Boltzmann transport, 3 runs (25 atoms, 24 bands): from 25 s (117 irreducible k-points) to 29 s (233 irreducible k-points) on 4 vCPUs (Intel Xeon), summing to 83 s.", "BoltzTraP2, band interpolation and search for valleys (25 atoms, 24 bands, 74 irreducible k-points): 3 s on 4 vCPUs (AMD EPYC).", "Together these used 2.6 vCPU-hours."]}}